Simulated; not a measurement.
{"fragment": "CH3O", "formula": "CH3O", "covered_by": "dmbd*, 2 in the cell, or 1.2 a nm²", "abbreviations": {"dmbd": "2,3-dimethylbutadiene, C6H10"}, "face": "Ru(10-15)", "about": "Part of a network of reactions for the thermal atomic layer deposition of Ru on itself. The slab was cut from the crystal at rev-vdW-DF2's lattice (a = 2.711, c = 4.276 Å), and is 7.2 Å thick, with its lowest 50% of atoms held. It has narrow (0001) terraces, between steps of both close-packed sorts. In rev-vdW-DF2's tests of this slab with Cl, CO and an adatom, a finer k-mesh than the energies' moved an energy of adsorption by up to 0.01 eV (0.6%), a wider cell (where the site was the same) by 0.01 eV (0.6%), and more held layers by 0.13 eV (7.0%), where the percentages are of those energies' mean size.", "method": "Plane-wave PAW DFT in our DFT code. rev-vdW-DF2 made the structures and vibrations, from starts that learned potentials proposed, and r²SCAN+rVV10, optB88-vdW and RPBE are single points on those structures. optB88-vdW is close kin to rev-vdW-DF2, so their agreement shows little. RPBE has no dispersion, so it binds large fragments too weakly, to the slab and to each other. A star marks what is adsorbed. Energies are electronic, with no zero-point energy unless they say so. PET-MAD ran with D3 dispersion. The slab is Ru100, with its lowest 50 atoms held, in a cell of 1.69 nm² by 25 Å, with a dipole correction. Its k-mesh is 2×2 shifted for structures and 2×2 shifted for energies, which are extrapolated from a Gaussian smearing of 0.2 eV. Each energy had a search for lower electronic states. rev-vdW-DF2's also tested for a magnet, and the other methods have spin only where it found one. In a bond or a structure the slab's atoms are marked (s) and the layer's (l), and z is from the slab's highest atom under the layer alone. Atoms count as bonded within 1.22 times the sum of their covalent radii plus 0.1 Å, and hollows of different stacking aren't told apart. Wavenumbers are with the slab held still, so by the reduced mass the stretch of a bond to one of its atoms is too low, by up to about half where that atom is much the lighter. The layer is held still too, so the stretch of a heavy atom's bond to one of its light atoms can be several times too low. The layer's copies are spectators, and whatever the equation names is added to them. Every structure has that same count, which stay whole on the slab but are arranged anew, and its energy is taken against the layer alone, as its own search arranged it, which needn't be the lowest way. What is added can squeeze the spectators into the rest of a small cell, which can cost more than on a wide face at this coverage. Only a metal atom that is added, bare or in a complex, may bond to spectators, and not if one of its ligands is their like. Any other bond to one counts as another species, and so as another step. Whether such a layer would form, or last at a process's temperature, isn't tested here.", "the_layer_alone_in_rev-vdW-DF2": {"copies_by_their_bonds": {"C to 1 Ru (×3); C to 2 Ru": 1, "C to 1 Ru (×2); C to 2 Ru (×2)": 1}}, "known_errors": ["Against 9 binding energies of H, O and small molecules on Ru, Rh and Ir, derived from measurements, the mean absolute error was 0.33 eV (29% of the mean size) in rev-vdW-DF2, 0.49 (43%) in r²SCAN+rVV10, 0.33 (29%) in optB88-vdW and 0.29 (25%) in RPBE. In rev-vdW-DF2, all of them were too strong. RPBE's error is mostly that of NH₃ and two alkanes, which it binds too weakly or not at all. In rev-vdW-DF2, 7 differences between them of over 0.2 eV (0.61 on average) were 25% off, and 100% had the right sign. So rev-vdW-DF2 missed our pass mark (0.2 eV and 25%, with differences under 50% off and 85% right in sign). Trends between faces are barely tested. No measured case had a halogen, a precursor or a large ligand, or was on Mo or a compound.", "That check is of clean faces. Among spectators only two values were checked, water's binding among O on Ru and CO's barrier to burning among O on Rh (with 0.44 of a layer, against the measured 0.5), and the mean absolute error was 0.18 eV (20% of the mean size) in rev-vdW-DF2, 0.33 (37%) in r²SCAN+rVV10, 0.18 (21%) in optB88-vdW and 0.27 (30%) in RPBE. These are too few for a pass.", "A lower arrangement may exist. A fragment that is no step's reactant has seldom had such a start.", "Of 161 random states and tops on covered faces, a search twice as long from another seed found one lower by over 0.1 eV for 29 (18%), by 1.12 eV at most, and only a higher one for 25. It found one for 1 of the 2 that had none.", "In 14 random cases with no spin in the narrower cells, VASP's r²SCAN+rVV10 gave the saddles' heights over their two ends within 0.008 eV of this program's on average (1.0% of their mean size), and 0.04 eV at worst."], "search": "The learned potential PET-MAD relaxed 66 starts, and then 32 changes to the lowest. Some were set aside, as it bonded to a spectator (3 starts); a spectator broke up (1 start). Another learned potential relaxed the lowest again. DFT relaxed 4 of the proposed structures.", "reaction": "CH4(g) + H2O(g) → CH3O* + 1.5 H2(g)", "its_energy_eV": {"covered": {"rev-vdW-DF2": -0.06, "r²SCAN+rVV10": -0.08, "optB88-vdW": -0.16, "RPBE": 0.66, "range": "0.82 eV, 342% of their mean size (0.10 eV without RPBE)", "signs": "differ, but only by RPBE's"}, "clean": {"rev-vdW-DF2": -0.03, "r²SCAN+rVV10": -0.05, "optB88-vdW": -0.11, "RPBE": 0.65}}, "rise_from_the_clean_face_eV": {"rev-vdW-DF2": -0.03, "r²SCAN+rVV10": -0.03, "optB88-vdW": -0.05, "RPBE": 0.0, "range": "0.05 eV, of values near zero (0.02 eV without RPBE)", "signs": "too near zero to tell"}, "in_rev-vdW-DF2": {"bonded": "O to 2 Ru", "bonded_on_the_clean_face": "O to 2 Ru", "bonds_to_the_slab_Å": {"O5–Ru(s)": [2.08, 2.09]}, "own_bonds_Å": {"C1–H2": 1.1, "C1–H3": 1.1, "C1–H4": 1.1, "C1–O5": 1.43}, "bader_charge_e": -0.51, "bader_charges_e": {"C1": 0.48, "H2": 0.01, "H3": 0.02, "H4": 0.01, "O5": -1.02}, "work_function_eV": {"the_layer_alone": 4.11, "with_it": 4.04}, "wavenumbers_cm-1": "69 109 130 190 296 354 986 1113 1129 1401 1419 1425 2874 2947 2972", "to_the_nearest_spectators_Å": ["H4–H(l) 2.69", "H2–H(l) 3.55"], "structure_Å": "C1 0.00 0.00 2.21; H2 -0.42 0.78 2.86; H3 -0.81 -0.43 1.59; H4 0.44 -0.80 2.83; O5 1.02 0.57 1.40; Ru(s) 2.03 -0.37 -0.16; Ru(s) 0.77 1.96 -0.16; H(l) 2.41 -2.56 2.38; H(l) -3.79 1.63 2.13"}, "notes": ["Some of the clean face's values are from a cell of another width."], "run_times": ["a search for a fragment's layers with the learned potential PET-MAD (180 atoms): 2,942 s on 16 vCPUs (AMD EPYC).", "anneals by molecular dynamics, and relaxations with a learned potential, and not DFT (132 atoms): 115 s on one shared H100.", "relaxations with a learned potential, and not DFT, 2 runs (132 to 137 atoms): 2 s each on one shared H100.", "rev-vdW-DF2 relaxation of a slab in our DFT code, 8 runs (132 to 137 atoms): 190 to 743 s each on 16 vCPUs (AMD EPYC, Intel Xeon).", "rev-vdW-DF2 single point on a slab in our DFT code, with a search for lower electronic states, 3 runs (132 to 137 atoms): 56 to 1,173 s each on 16 vCPUs (AMD EPYC, Intel Xeon).", "a search for a fragment's poses with the learned potential PET-MAD (105 atoms): 179 s on 16 vCPUs (AMD EPYC).", "a search for a fragment's poses among spectators with the learned potential PET-MAD (137 atoms): 466 s on 16 vCPUs (AMD EPYC).", "r²SCAN+rVV10 single point on a slab in our DFT code, with a search for lower electronic states, 2 runs (132 to 137 atoms): 345 to 600 s each on 16 vCPUs (AMD EPYC, Intel Xeon).", "optB88-vdW single point on a slab in our DFT code, with a search for lower electronic states, 2 runs (132 to 137 atoms): 97 to 131 s each on 16 vCPUs (AMD EPYC, Intel Xeon).", "RPBE single point on a slab in our DFT code, with a search for lower electronic states, 2 runs (132 to 137 atoms): 42 to 64 s each on 16 vCPUs (AMD EPYC).", "rev-vdW-DF2 force constants of an adsorbate by finite differences in our DFT code (137 atoms): 1,086 s on 16 vCPUs (AMD EPYC)."]}